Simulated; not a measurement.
{"formula": "Ba3SrGe2O8", "space_group": "P-3m1", "property": "Seebeck coefficient against doping and temperature", "of": {"carriers": "electrons"}, "method": {"name": "Boltzmann equation at a constant relaxation time, on r²SCAN's bands with spin–orbit coupling", "program": "The DFT code and BoltzTraP2 26.3.1", "known_error": "In our only tests with gaps over 1 eV in r²SCAN, on three oxides and TiCoSb, whose gaps reach 2.2 eV, it fell short of all 14 measured coefficients, typically by a third."}, "notes": ["BoltzTraP2 interpolated the bands from 61 k-points that symmetry leaves distinct, and misses further points near the edges by about 2 meV.", "Each mass is that of one parabolic band with as many electrons and the same conductivity or Seebeck coefficient.", "The values without an axis are for grains of all orientations side by side.", "While one sign of carrier conducts, the coefficient depends on how the relaxation time changes with energy, and not on its length. The second set of values has scattering in proportion to the density of states, which in doped crystals missed measurements by more, nearly always falling short, and sometimes had the wrong sign.", "The highest power factor is sought among the dopings of 10¹⁷ to 10²¹ per cm³ that give the coefficient the carriers' own sign, and leave the Fermi level within 0.5 eV of the gap.", "Doping only moves the Fermi level in the static crystal's bands, which is crude at 10²¹ per cm³. Phonon drag and polarons are left out, and whether the crystal can be so doped or so heated isn't calculated.", "The remaining notes are on the crystal's structure and ground state.", "The gap in r²SCAN is typically 20 to 30% too narrow, by our tests."], "caution": "Some of these results are doubtful; see the notes after them.", "structure": {"cell": {"a": 5.999, "c": 7.609}, "sites": [["Ba", "1a", 0, 0, 0], ["Ba", "2d", "1/3", "2/3", 0.3351], ["Sr", "1b", 0, 0, 0.5], ["Ge", "2d", "1/3", "2/3", 0.794], ["O", "2d", "1/3", "2/3", 0.0207], ["O", "6i", 0.1771, 0.8229, 0.7026]], "relaxed_in": "r²SCAN", "starting_structure": "a calculated one from the Alexandria database"}, "values": {"net_doping_per_cm3": [1e+18, 1e+19, 1e+20, 1e+21], "seebeck_coefficient_microvolt_per_K": {"300 K": [-377, -189, -57, null], "600 K": [-467, -273, -106, null], "900 K": [-522, -325, -147, null]}, "seebeck_coefficient_with_scattering_by_density_of_states_microvolt_per_K": {"300 K": [-327, -147, -34, null], "600 K": [-417, -225, -69, null], "900 K": [-469, -274, -100, null]}, "seebeck_coefficient_by_axis_microvolt_per_K": {"a": {"300 K": [-377, -189, -57, null], "600 K": [-468, -273, -107, null], "900 K": [-522, -326, -147, null]}, "c": {"300 K": [-377, -189, -56, null], "600 K": [-467, -272, -106, null], "900 K": [-521, -325, -146, null]}}, "conductivity_over_relaxation_time_1e18_per_ohm_m_s": {"300 K": [0.068, 0.68, 6.3, null], "600 K": [0.066, 0.65, 6.2, null], "900 K": [0.063, 0.63, 6.0, null]}, "conductivity_over_relaxation_time_by_axis_1e18_per_ohm_m_s": {"a": {"300 K": [0.068, 0.68, 6.3, null], "600 K": [0.066, 0.66, 6.2, null], "900 K": [0.063, 0.63, 6.0, null]}, "c": {"300 K": [0.068, 0.67, 6.3, null], "600 K": [0.065, 0.65, 6.1, null], "900 K": [0.063, 0.62, 5.9, null]}}, "fermi_level_above_the_conduction_band_bottom_eV": {"300 K": [-0.05, 0.02, 0.18, null], "600 K": [-0.15, -0.02, 0.17, null], "900 K": [-0.28, -0.09, 0.15, null]}, "conductivity_mass_in_electron_masses": {"300 K": [0.41, 0.42, 0.45, null], "600 K": [0.43, 0.43, 0.46, null], "900 K": [0.45, 0.45, 0.47, null]}, "seebeck_mass_in_electron_masses": {"300 K": [0.4, 0.4, 0.41, null], "600 K": [0.41, 0.41, 0.42, null], "900 K": [0.41, 0.42, 0.42, null]}, "highest_power_factor_over_relaxation_time_1e10_W_per_m_K2_s": {"300 K": 2.6, "600 K": 7.2, "900 K": 13}, "doping_at_that_power_factor_per_cm3": {"300 K": 2e+19, "600 K": 6e+19, "900 K": 1e+20}, "seebeck_coefficient_at_that_power_factor_microvolt_per_K": {"300 K": -130, "600 K": -134, "900 K": -134}, "gap_of_these_bands_eV": 4.89}, "ground_state": {"method": "r²SCAN", "program": "dft", "energy_above_hull_meV_per_atom": 36, "magnetic_order": "none"}, "notes_on_the_results": {"notes": ["The bands have a gap of 4.89 eV, against a gap of 4.91 eV without spin–orbit coupling.", "Within 0.3 eV of their bottom, the conduction bands have minima at Γ (one valley).", "A null Seebeck coefficient at one doping is where the Fermi level would lie over 0.5 eV beyond the gap, which wasn't calculated."]}, "run_times": {"this_property": ["r²SCAN+SOC single point with band energies, 3 runs (14 atoms, 36 k-points): from 8 s (bands at 15 k-points) to 20 s (bands at 43 k-points) on 16 vCPUs (Intel Xeon), summing to 45 s.", "BoltzTraP2, band interpolation and Boltzmann transport (14 atoms, 17 bands, 61 irreducible k-points): 10 s on 4 vCPUs (Intel Xeon).", "BoltzTraP2, band interpolation and search for valleys (14 atoms, 17 bands, 61 irreducible k-points): 4 s on 4 vCPUs (Intel Xeon).", "Together these used 13 vCPU-minutes."]}}